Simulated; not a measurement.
{"formula": "CaMg6MnO8", "space_group": "P4/mmm", "property": "altermagnetism and spin splitting", "method": {"name": "r²SCAN+U (U = 1.7 eV on Mn)", "program": "dft", "known_error": "Its classing of a given order agreed with a second analysis for all 137 antiferromagnets in our tests, so it is as sure as the calculated order and structure."}, "notes": ["In the calculated order, spins are opposed in all of the Mn–Mn pairs at 4.35 Å and in none at 6.15 Å. The real crystal's pattern can be another.", "The remaining notes are on the crystal's structure and ground state.", "In our tests on oxides of divalent Mn or Ni, the gap in r²SCAN with a U was mostly too narrow, by up to 1.8 eV.", "r²SCAN+U can choose the wrong magnetic order, or give one to a crystal that really has none."], "caution": "The crystal's structure or ground state is in some doubt; see the notes after the results.", "values": {"is_altermagnet": false, "largest_spin_moment_within_a_sphere_μB": 4.19}, "structure": {"cell": {"a": 4.349, "c": 8.632}, "sites": [["Ca", "1a", 0, 0, 0], ["Mg", "1b", 0, 0, 0.5], ["Mg", "1d", 0.5, 0.5, 0.5], ["Mg", "4i", 0, 0.5, 0.2593], ["Mn", "1c", 0.5, 0.5, 0], ["O", "2e", 0, 0.5, 0.5], ["O", "2f", 0, 0.5, 0], ["O", "2g", 0, 0, 0.265], ["O", "2h", 0.5, 0.5, 0.2591]], "relaxed_in": "r²SCAN+U (U = 1.7 eV on Mn)", "starting_structure": "a calculated one from the Materials Project"}, "ground_state": {"method": "r²SCAN+U", "program": "dft", "energy_above_hull_meV_per_atom": 75, "magnetic_order": "antiferromagnetic"}, "notes_on_the_results": {"notes": ["It isn't an altermagnet, since a translation takes one spin's atoms to the other's, which makes the two spins' bands the same at every k-point. None of the orders that were searched is one.", "The remaining notes are on the crystal's structure and ground state.", "Learned potentials relaxed some other structures of this formula and put them higher, and DFT didn't calculate them, so one may still be lower."]}}